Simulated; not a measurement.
{"formula": "Y2O3", "space_group": "Ia-3", "property": "the gap in a hybrid made for molecules, with unscreened exchange at long range", "method": {"name": "a long-range corrected hybrid, starting from the crystal as relaxed in r²SCAN", "program": "dft", "settings": {"hybrid": "CAM-B3LYP"}, "run_in": "CAM-B3LYP", "as_run": ["The DFT code calculated the crystal as relaxed in r²SCAN, with no atom moved, in CAM-B3LYP, which has 19% exact exchange at short range and 65% at long range, with parameters fitted to molecules."], "in_general": "CAM-B3LYP (Yanai et al., 2004) and LC-ωPBE (Vydrov and Scuseria, 2006) lack a crystal's screening. Spin–orbit coupling and zero-point motion are left out. Allowing for those, in our tests CAM-B3LYP's gaps were 1 to 3 eV too wide in semiconductors and main-group oxides, and LC-ωPBE's 4 to 5, reaching 5 and 7 with partly filled d shells. CAM-B3LYP was within about 1 eV in alkali halides and alkaline-earth fluorides. The DFT code gives the levels and the moments. Our own scripts find the band edges, taking levels between the k-mesh's points from a like hybrid of shorter range."}, "notes": ["The DFT code calculated the crystal as relaxed in r²SCAN, with no atom moved, in CAM-B3LYP, which has 19% exact exchange at short range and 65% at long range, with parameters fitted to molecules."], "values": {"band_gap_by_CAM-B3LYP_in_eV": 8.8}, "structure": {"cell": {"a": 10.61}, "sites": [["Y", "8a", 0, 0, 0], ["Y", "24d", 0.2825, 0, 0.25], ["O", "48e", 0.0983, 0.1408, 0.6299]], "relaxed_in": "r²SCAN", "starting_structure": "a measured one from the Crystallography Open Database"}, "notes_on_the_results": {"notes": ["Band gap (CAM-B3LYP): 8.80 eV, indirect, from a point near k = (0.53, 0, 0) to Γ. The least direct gap is 8.82 eV, at Γ. r²SCAN's own gap is 4.67 eV, and its least direct gap is 4.70 eV. Here k is in the reciprocal axes of the conventional cell."]}, "run_times": {"this_calculation": ["CAM-B3LYP single point (40 atoms, 2×2×2 k-mesh): 37 s on 16 vCPUs (AMD EPYC).", "The DFT code, double-range-separated hybrid single point with band energies (40 atoms, 2×2×2 k-mesh, bands at 2 k-points): 2.0 min on 16 vCPUs (Intel Xeon).", "Together these used 42 vCPU-minutes."]}}